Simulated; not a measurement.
{"formula": "CuAg3Au4", "space_group": "I4/mmm", "property": "band gap", "method": {"name": "HSE06, without phonons or spin–orbit coupling", "program": "dft", "known_error": "In our tests HSE06 closed several narrow gaps, of up to 0.3 eV, and an optical one of 0.75 eV. A zero can also be false where the real crystal has a lower symmetry."}, "values": {"band_gap_eV": 0.0, "band_gap_with_spin_orbit_eV": null}, "structure": {"cell": {"a": 4.06, "c": 16.197}, "sites": [["Cu", "2a", 0, 0, 0], ["Ag", "2b", 0, 0, 0.5], ["Ag", "4e", 0, 0, 0.2502], ["Au", "8g", 0, 0.5, 0.1202]], "relaxed_in": "r²SCAN", "starting_structure": "a calculated one from the Alexandria database"}, "ground_state": {"method": "r²SCAN", "program": "dft", "energy_above_hull_meV_per_atom": 23, "band_gap_eV": 0.0, "band_gap_with_spin_orbit_eV": 0.0, "magnetic_order": "none"}, "notes_on_the_results": {"notes": ["HSE06 with spin–orbit coupling wasn't run, since so plain a metal would have no gap with it either."]}, "run_times": {"this_property": ["HSE06 single point with band energies (8 atoms, 147 k-points, bands at 8 k-points): 23 s on 16 vCPUs (AMD EPYC)."]}}